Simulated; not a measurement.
{"formula": "CuCoPdS4", "space_group": "Imma", "property": "relaxed structure and formation energy", "method": {"name": "r²SCAN", "program": "dft", "known_error": "On compounds other than oxides and halides in our tests, it missed measured formation enthalpies by 0.06 eV per atom and volumes by 1.6% on average. Its competing phases and elements may have used any of our builds. Put on one zero, their energies agreed within 0.13 meV per atom in nine of ten, but about one magnetic run in fifty ended in another state."}, "notes": ["A learned potential took the relaxation's first steps, and DFT finished it. No distortion of lower symmetry was looked for, except any that an order of spins or orbitals brings, so the crystal may be unstable against one.", "The hull is built from a list of measured and predicted phases of these elements, in the same method. Most of those were relaxed by a learned potential and then loosely by DFT, which in a few left the potential's cell as it was.", "In our tests the cohesive energies of 22 transition metals missed by 0.4 eV per atom on average, and a compound carries its elements' errors in proportion.", "A label such as S1 counts that element's sites, in the structure's order.", "Our list of phases has no other structure of this formula, so none was compared.", "r²SCAN puts Cu's and Ag's filled d levels too high, so such a compound's gap is typically 0.6 to 1.1 eV too narrow, and can close."], "caution": "Some of these results are doubtful; see the notes after them.", "structure": {"cell": {"a": 6.787, "b": 6.916, "c": 9.705}, "sites": [["Cu", "4e", 0, 0.25, 0.6287], ["Pd", "4a", 0, 0, 0], ["Co", "4c", 0.25, 0.25, 0.25], ["S", "8h", 0, 0.0299, 0.2454], ["S", "8i", 0.2388, 0.25, 0.0175]], "relaxed_in": "r²SCAN", "before_relaxation": {"source": "a guess, made by putting other elements into a known structure and scaling its cell", "space_group": "Imma", "cell": {"a": 6.801, "b": 6.868, "c": 9.651}, "sites": [["Cu", "4e", 0, 0.25, 0.6265], ["Pd", "4a", 0, 0, 0], ["Co", "4c", 0.25, 0.25, 0.25], ["S", "8h", 0, 0.0278, 0.2397], ["S", "8i", 0.2264, 0.25, 0.0145]]}}, "values": {"formation_energy_eV_per_atom": -0.443, "energy_above_hull_meV_per_atom": 0, "cohesive_energy_eV_per_atom": 3.95, "band_gap_eV": 0.0, "states_at_fermi_level_per_eV_per_atom": 0.04, "unenhanced_sommerfeld_coefficient_mJ_per_K2_per_mol_of_atoms": 0.1, "density_g_per_cm3": 5.21, "volume_Å3_per_atom": 16.27, "magnetic_order": "none", "dimensions_of_bonding": 3, "is_polar": false, "nearest_neighbours_Å": {"Co–S": 2.26, "Cu–S": 2.27, "Pd–S": 2.38}, "neighbours": {"Cu": "4 S (2 at 2.27 and 2 at 2.29 Å) [CuS₄ tetrahedron, angles 103 to 115°]", "Pd": "6 S (4 at 2.38 and 2 at 2.39 Å) [PdS₆ octahedron, angles 82 to 98°]", "Co": "6 S (2 at 2.26 and 4 at 2.28 Å) [CoS₆ octahedron, angles 84 to 96°]", "S1": "2 Co at 2.28 Å, 1 Cu at 2.29 Å and 1 Pd at 2.39 Å", "S2": "1 Co at 2.26 Å, 1 Cu at 2.27 Å and 2 Pd at 2.38 Å"}, "shortest_distances_of_other_pairs_Å": {"Co–Co": 3.39, "Pd–Co": 3.43, "Pd–Pd": 3.46, "Cu–Pd": 4.0}, "lowest_mixture_of_other_formulas": [{"formula": "CuCo2S4", "space_group": "Fd-3m", "share_of_atoms": 0.5, "formation_energy_eV_per_atom": -0.516, "structure_is_from": "the Materials Project"}, {"formula": "PdS2", "space_group": "Pbca", "share_of_atoms": 0.214, "formation_energy_eV_per_atom": -0.344, "structure_is_from": "the Materials Project"}, {"formula": "PdS", "space_group": "P4_2/m", "share_of_atoms": 0.143, "formation_energy_eV_per_atom": -0.467, "structure_is_from": "the Materials Project"}, {"formula": "CuS", "space_group": "R-3m", "share_of_atoms": 0.143, "formation_energy_eV_per_atom": -0.293, "structure_is_from": "our own calculations"}], "energy_above_that_mixture_meV_per_atom": -3}, "notes_on_the_results": {"notes": ["The states at the Fermi level are averaged over about 0.1 eV. Its bands overlap so little that this average may be what gives it most of them, so they and the Sommerfeld coefficient are only rough.", "Through its 4 S, Cu shares corners with 6 Pd and 6 Co. Through its 6 S, Pd shares edges with 2 Pd and 4 Co, and corners with 6 Cu. Through its 6 S, Co shares edges with 4 Pd and 2 Co, and corners with 6 Cu.", "The formation energy is relative to fcc Cu, ferromagnetic fcc Co (lower in r²SCAN than its usual form), fcc Pd (ferromagnetic in r²SCAN, unlike the real metal; the moments lower that metal by about 10 meV per Pd atom) and orthorhombic S₈.", "The CuS in the mixture lies 8 meV per atom below a measured form, which is in space group P6_3/mmc (COD 9009723).", "No lower state came from starting with parallel or opposed spins.", "Any gap is under 0.05 eV, as the valence and conduction bands touch or nearly do. They are at most 0.03 eV apart."]}, "run_times": {"relaxation_and_ground_state": ["The learned potential PET-OMat, first guess at the structure, which DFT may not use (14 atoms): 10 s on 4 vCPUs (AMD EPYC).", "r²SCAN single point, 8 runs (14 atoms): from 12 s (144 k-points, light settings) to 28 s (128 k-points, spin-polarised, light settings) on 4 vCPUs (AMD EPYC), summing to 2.4 min.", "r²SCAN single point, 10 runs: from 12 s (14 atoms, 400 k-points) to 43 s (28 atoms, 64 k-points, spin-polarised, light settings) on 16 vCPUs (AMD EPYC), summing to 4.0 min.", "r²SCAN relaxation (14 atoms, 192 k-points, 5 steps): 12 s on 16 vCPUs (AMD EPYC).", "r²SCAN single point with band energies, 2 runs (14 atoms, 192 k-points): 15 s (bands at 176 k-points) and 28 s (bands at 540 k-points) on 16 vCPUs (AMD EPYC).", "r²SCAN single point with band energies, 2 runs (14 atoms, 192 k-points): 21 s (bands at 16 k-points) and 22 s (bands at 11 k-points) on 4 vCPUs (AMD EPYC).", "Together these used 91 vCPU-minutes."]}}